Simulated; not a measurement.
{"formula": "Cs2YbFe(CN)6", "space_group": "Fm-3m", "property": "relaxed structure and formation energy", "method": {"name": "r²SCAN", "program": "dft", "known_error": "On compounds other than oxides and halides in our tests, it missed measured formation enthalpies by 0.06 eV per atom and volumes by 1.6% on average. Its competing phases and elements may have used any of our builds. Put on one zero, their energies agreed within 0.13 meV per atom in nine of ten, but about one magnetic run in fifty ended in another state."}, "notes": ["A learned potential took the relaxation's first steps, and DFT finished it. No distortion of lower symmetry was looked for, except any that an order of spins or orbitals brings, so the crystal may be unstable against one.", "The values with spin–orbit coupling rest on a further run, with no atom moved. All the others leave it out.", "The hull is built from a list of measured and predicted phases of these elements, in the same method. Most of those were relaxed by a learned potential and then loosely by DFT, which in a few left the potential's cell as it was.", "In our tests the cohesive energies of 22 transition metals missed by 0.4 eV per atom on average, and a compound carries its elements' errors in proportion.", "Our list of phases has no other structure of this formula, so none was compared.", "r²SCAN binds trivalent Yb too weakly, by about 0.6 eV for each Yb atom beyond its usual error, and divalent YbCl₂ by 0.4, in our tests against measurement.", "With spin–orbit coupling a gap in r²SCAN is usually too narrow, so it needn't be nearer the real one than the gap without."], "values": {"formation_energy_eV_per_atom": -0.452, "energy_above_hull_meV_per_atom": 0, "cohesive_energy_eV_per_atom": 5.61, "band_gap_eV": 0.97, "gap_is_direct": false, "least_direct_gap_eV": 0.99, "density_g_per_cm3": 3.41, "volume_Å3_per_atom": 19.82, "magnetic_order": "none", "formation_energy_with_spin_orbit_eV_per_atom": -0.449, "band_gap_with_spin_orbit_eV": 0.55, "least_direct_gap_with_spin_orbit_eV": 0.56, "dimensions_of_bonding": 3, "is_polar": false, "nearest_neighbours_Å": {"C–N": 1.17, "Fe–C": 1.87, "Yb–N": 2.37, "Cs–N": 3.84}, "neighbours": {"Cs": "12 N at 3.84 Å and 12 C at 3.92 Å", "Yb": "6 N at 2.37 Å [YbN₆ octahedron]", "Fe": "6 C at 1.87 Å [FeC₆ octahedron]", "C": "1 N at 1.17 Å, 1 Fe at 1.87 Å (N–C–Fe 180°) and 4 Cs at 3.92 Å", "N": "1 C at 1.17 Å, 1 Yb at 2.37 Å and 4 Cs at 3.84 Å"}, "lowest_mixture_of_other_formulas": [{"formula": "Yb2(CN2)3", "space_group": "R-3c", "share_of_atoms": 0.344, "formation_energy_eV_per_atom": -0.742, "structure_is_from": "the Materials Project"}, {"formula": "Cs2CN2", "space_group": "C2/m", "share_of_atoms": 0.312, "formation_energy_eV_per_atom": -0.566, "structure_is_from": "the Materials Project"}, {"formula": "C", "share_of_atoms": 0.219}, {"formula": "FeN", "space_group": "F-43m", "share_of_atoms": 0.125, "formation_energy_eV_per_atom": -0.15, "structure_is_from": "the Materials Project"}], "energy_above_that_mixture_meV_per_atom": -2}, "structure": {"cell": {"a": 10.825}, "sites": [["Cs", "8c", 0.25, 0.25, 0.25], ["Yb", "4a", 0, 0, 0], ["Fe", "4b", 0.5, 0.5, 0.5], ["C", "24e", 0.327, 0, 0], ["N", "24e", 0.2188, 0, 0]], "relaxed_in": "r²SCAN", "before_relaxation": {"source": "a calculated one from the Open Quantum Materials Database", "space_group": "Fm-3m", "cell": {"a": 10.792}, "sites": [["Cs", "8c", 0.25, 0.25, 0.25], ["Yb", "4a", 0, 0, 0], ["Fe", "4b", 0.5, 0.5, 0.5], ["C", "24e", 0.3276, 0, 0], ["N", "24e", 0.2181, 0, 0]]}}, "notes_on_the_results": {"notes": ["The formation energy is relative to bcc Cs, fcc Yb, ferromagnetic bcc Fe, graphite and N₂ molecules.", "No lower state came from starting with parallel spins.", "The band gap is indirect, from W to Γ. The least direct gap lies at Γ. r²SCAN puts ytterbium's filled 4f states too high, so the real gap may be much wider than r²SCAN's."]}, "run_times": {"relaxation_and_ground_state": ["The learned potential PET-OMat, first guess at the structure, which DFT may not use (16 atoms): 9 s on 4 vCPUs (AMD EPYC).", "r²SCAN single point, 6 runs (16 atoms): from 9 s (4×4×4 k-mesh) to 16 s (4×4×4 k-mesh, spin-polarised, light settings) on 4 vCPUs (Intel Xeon), summing to 79 s.", "r²SCAN relaxation (16 atoms, 4×4×4 k-mesh, 6 steps): 28 s on 4 vCPUs (Intel Xeon).", "r²SCAN single point with band energies, 2 runs (16 atoms, 4×4×4 k-mesh): 15 s (bands at 16 k-points) and 21 s (bands at 33 k-points) on 4 vCPUs (Intel Xeon).", "r²SCAN+SOC single point with band energies, 2 runs (16 atoms, 4×4×4 k-mesh): 6 s (bands at 9 k-points) and 12 s (with a search for the band edges over many further k-points) on 16 vCPUs.", "Together these used 15 vCPU-minutes."]}}